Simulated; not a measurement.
{"formula": "C6H12ClNO2", "space_group": "P2_1", "property": "refractive index and optical absorption", "method": {"name": "r²SCAN+rVV10 by independent particles, moved to HSE06's gap, without excitons, local fields, phonons or spin–orbit coupling", "program": "dft", "known_error": "In our tests on three crystals of molecules or rare-gas atoms the refractive index was 6 to 9% too high, partly because their relaxed cells are denser than the measured ones."}, "notes": ["The onsets rest on HSE06's gap, which is too narrow in such crystals, and leave out excitons, which lower a real edge and so take back much of that error, or reverse it. In our two tests, that gap lay 0.3 and 0.4 eV above the measured edge of absorption.", "Coordinates of k are in the reciprocal axes of the conventional cell.", "The remaining notes are on the crystal's structure and ground state.", "In a crystal of molecules, the gap in r²SCAN+rVV10 was typically 35 to 45% narrower than by G₀W₀ in our tests."], "structure": {"cell": {"a": 7.132, "b": 6.982, "c": 7.729, "beta": 98.06}, "sites": [["C", "2a", 0.0353, 0, 0.2646], ["C", "2a", 0.0629, 0.5483, 0.5777], ["C", "2a", 0.0899, 0.5514, 0.9039], ["C", "2a", 0.2527, 0.4432, 0.5922], ["C", "2a", 0.3477, 0.4701, 0.4311], ["C", "2a", 0.3796, 0.4965, 0.7601], ["H", "2a", 0.0242, 0.0105, 0.5451], ["H", "2a", 0.0298, 0.5073, 0.0194], ["H", "2a", 0.071, 0.847, 0.2653], ["H", "2a", 0.0894, 0.7029, 0.5752], ["H", "2a", 0.118, 0.7052, 0.9106], ["H", "2a", 0.1677, 0.0794, 0.2691], ["H", "2a", 0.2242, 0.2886, 0.5961], ["H", "2a", 0.2636, 0.3073, 0.9177], ["H", "2a", 0.3644, 0.4927, 0.0257], ["H", "2a", 0.4147, 0.6488, 0.7643], ["H", "2a", 0.4142, 1.003, 0.6494], ["H", "2a", 0.4898, 0.9137, 0.2208], ["O", "2a", 0.2609, 0.465, 0.284], ["O", "2a", 0.466, 0.9943, 0.535], ["N", "2a", 0.2784, 0.4554, 0.9123], ["Cl", "2a", 0.3078, 0.0143, 0.8697]], "relaxed_in": "r²SCAN+rVV10", "starting_structure": "a measured one from the Crystallography Open Database"}, "values": {"refractive_index_at_long_wavelengths": 1.6, "electronic_permittivity": 2.56, "refractive_index_at_589_nm": 1.61, "refractive_index_at_589_nm_by_polarisation": {"along b": 1.58, "at 25° from a": 1.62, "at 33° from c": 1.64}, "birefringence_at_long_wavelengths": 0.05, "birefringence_at_589_nm": 0.052, "abbe_number": 64, "onset_of_direct_absorption_at_1_per_μm_eV": 6.72, "onset_above_band_gap_eV": 0.12, "onset_of_direct_absorption_at_10_per_μm_eV": 7.97, "direct_absorption_at_589_nm_per_μm": 0, "efficiency_of_an_ideal_solar_cell_0.5_μm_thick_by_direct_absorption_percent": 0.0}, "ground_state": {"method": "r²SCAN+rVV10", "program": "dft", "energy_above_hull_meV_per_atom": 109, "magnetic_order": "none"}, "notes_on_the_results": {"notes": ["Every transition is moved up by 1.18 eV, which makes the least direct gap 6.69 eV, as in HSE06. The band gap in HSE06 is 6.60 eV, and without phonons nothing is absorbed between the two.", "The transition across r²SCAN+rVV10's least direct gap, at the zone-boundary point k = (0, 0, 0.5), is forbidden or nearly so: its Kane energy 2|p|²/m is under 0.01 eV. The first transition at that point whose mean Kane energy is 1 eV or more lies 1.41 eV higher.", "Some polarisation reaches 1 per μm at 6.70 eV, and at 6.83 eV all of them do, a spread of 0.12 eV. The first polarisation lies along b and the last at 21° from a, 90° apart.", "Up to 14 eV, the mean ε₂, smoothed by 0.1 eV, has peaks of 0.26 at 7.2 eV, 2.7 at 8.2 eV, 1.8 at 9.5 eV and 3.3 at 12.1 eV.", "The remaining notes are on the crystal's structure and ground state.", "Its volume ends 5% smaller than in the measured structure from which it began. The calculation leaves out thermal and zero-point expansion."]}, "run_times": {"this_property": ["HSE06 single point with band energies (44 atoms, 3×3×3 k-mesh, bands at 8 k-points): 24 s on 16 vCPUs (AMD EPYC).", "r²SCAN+rVV10 single point with independent-particle optics (44 atoms, 48 k-points, 12-point k-mesh for the optics, 164 bands, k·p interpolation between the k-points): 20 s on 16 vCPUs (AMD EPYC).", "r²SCAN+rVV10 single point with independent-particle optics (44 atoms, 48 k-points, 1 k-point for the optics, 73 empty bands): 15 s on 16 vCPUs (AMD EPYC).", "Together these used 16 vCPU-minutes."]}}